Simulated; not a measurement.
{"material": "amorphous SiO₂/largely crystalline HfO₂ with an oxide layer of 75% V and 25% Dy", "family": "dipole layers between amorphous silica and largely crystalline hafnia", "design": {"dopant": "V", "codopant": "Dy", "share": 25}, "added_cations_1e14_per_cm2": {"Dy": 1.81, "V": 5.44}, "method": "Learned potentials made this structure. NEP89 quenched the two films, and PET-MAD relaxed them, and then, with every mass set to 25 u, melted the middle of the stack at 5000 K, held it at 3200 K for 4.5 ps, cooled it to 1400 K in 9 ps and then to 100 K, and relaxed it. r²SCAN in our DFT code at 500 eV (PAW, Γ point, dipole correction) then relaxed it for up to 12 steps, towards 0.12 eV/Å. Atoms tagged 0 stayed where the potentials put them, and those tagged 2 moved as one body. The undoped stacks' and crystalline oxides' values were calculated beforehand in our DFT code, with the same PAW files. A threshold shift is the vacuum step of a blank, which is the same stack with a layer of HfO₂, less this stack's. The learned potential is poor for open 4f shells, so it melted Y in place of Dy, and only the DFT relaxation tells the two apart. There Dy is trivalent, with its 4f electrons held in the core, so their levels are left out of the gap.", "check_against_measurements": "This method missed its check: for six elements, differences between mean shifts were 0.32 V off, where 0.25 was allowed and predicting no change gives 0.44. That supports a large change's direction, and not its size. The other quantities are unchecked. Measured with Dy alone, in other stacks: about −0.25 V from a 1 nm cap, of which an unknown share reached the interface (Van Elshocht et al., Journal of Vacuum Science and Technology B 27, 209, 2009). No measured shift was compared for V.", "limits": "There is no silicon channel, gate metal or fixed charge, and the layer was put at the interface by hand. The potentials have no explicit long-range electrostatics. PET-MAD's energies favour large dipoles more than r²SCAN's do, so it probably exaggerates differences between layers. The slab's free faces can set its gap. The melt's height is fixed by an assumed volume for each oxide, which the added thickness mostly repeats.", "note": "This is one small glass. Its step scatters from glass to glass by 0.6 to 1.2 V, depending on the layer, so only the mean of many is a prediction. A state's shares are as our DFT code divides it among the atoms, and another division would give other shares.", "caution": "Some of these results are doubtful; see the notes after them.", "zero_of_the_shifts": "The blank only adds HfO₂ to HfO₂, which should shift nothing, yet its vacuum step lies 0.26 ± 0.05 V from that of the stack with no layer, for an unknown cause. So the zero of these shifts is unsure by about that much, and those from the blank were mostly more negative than the measured ones. This layer's mean shift is negative from the blank and positive from the stack with no layer, so the calculation doesn't show which way it moves a threshold.", "threshold_shift_of_all_cells_V": {"mean": -0.246, "standard_error": 0.07, "cells": 124, "mean_from_the_stack_with_no_layer": 0.017}, "r2SCAN": {"vacuum_step_hafnia_less_silica_eV": -1.895, "slab_gap_eV": 2.383, "highest_filled_state_shares": {"O": 0.95, "Si": 0.03, "Hf": 0.0, "V": 0.01, "Dy": 0.01}, "lowest_empty_state_shares": {"O": 0.26, "Si": 0.01, "Hf": 0.01, "V": 0.71, "Dy": 0.0}, "threshold_shift_V": 0.604, "largest_force_left_eV_per_angstrom": 1.482, "dopants": {"Dy": {"effective_coordination_number": 4.45, "oxygen_bond_angstrom": 2.23, "share_of_its_oxygens_on_Si": 0.44, "share_of_its_oxygens_on_Hf": 0.11}, "V": {"effective_coordination_number": 3.83, "oxygen_bond_angstrom": 1.73, "share_of_its_oxygens_on_Si": 0.25, "share_of_its_oxygens_on_Hf": 0.42}}, "Si_O_Si_bridges": 43, "oxygens_on_one_Si": 10, "O_O_bonds": 0}, "structure_from_the_learned_potentials": {"cell_angstrom": [10.5, 10.5, 30.0], "elements": "O Si O Si O O O Si Si Si Si O O O O O O O Si O O O O O O O O Si Si O O O Si Si Si Si O O O O O Si O Si Si O O Si O O O Si Si Si O O Si O O O O O O O O O O Si Si O O Si O O O Hf Hf O O O O Hf Hf O O Hf O O O Hf Hf O Hf O O O O O O Hf Hf Hf O Hf Hf O O O O O O O O O Hf Hf Hf O O O O Hf Hf O O O Hf O O Hf O Hf Hf O Hf O O O O Hf O O O O O O O V O V O O O Dy V V O O V O V O O O O O Dy O O O", "tags": "00011100100010000111001100100010110000110000111000011111110011111011111012211122112222122111112111222211121111111112222122222211112121212212222211111111111111111111111111", "positions_angstrom": [[5.39, 8.342, 5.863], [2.246, 3.444, 5.947], [2.34, 6.485, 7.931], [3.597, 9.012, 10.935], [9.129, 5.048, 10.701], [7.45, 0.882, 14.686], [1.194, 2.421, 5.23], [0.856, 8.887, 6.446], [8.926, 3.997, 9.477], [4.861, 2.137, 6.562], [2.404, 6.354, 6.302], [0.125, 1.775, 7.555], [9.628, 9.489, 10.411], [1.341, 10.381, 6.008], [5.27, 7.155, 8.179], [6.27, 3.005, 6.574], [5.158, 4.375, 8.422], [3.386, 3.741, 10.069], [1.952, 1.18, 11.135], [5.679, 7.029, 13.183], [3.773, 2.955, 5.655], [7.704, 4.504, 8.458], [6.306, 9.67, 12.982], [3.926, 4.685, 12.473], [3.962, 6.274, 5.934], [1.108, 8.76, 8.043], [2.575, 8.075, 10.09], [6.443, 4.4, 7.427], [5.823, 9.786, 6.477], [7.312, 9.922, 5.888], [7.279, 0.252, 10.14], [1.628, 7.661, 5.707], [1.052, 4.016, 15.874], [7.127, 1.765, 10.663], [0.986, 2.712, 8.535], [5.941, 8.342, 9.035], [6.418, 5.698, 6.434], [5.719, 9.681, 8.106], [3.103, 0.06, 10.87], [0.464, 8.569, 12.565], [4.353, 1.982, 8.113], [0.433, 1.247, 6.051], [5.031, 0.62, 6.004], [8.786, 10.09, 6.441], [10.179, 9.784, 11.937], [5.076, 8.694, 10.345], [3.825, 8.714, 12.524], [1.553, 7.498, 8.945], [9.752, 8.802, 6.178], [9.444, 0.815, 5.589], [1.853, 4.984, 5.612], [2.775, 3.953, 11.563], [0.082, 5.733, 11.114], [5.19, 8.587, 13.408], [0.641, 0.59, 11.833], [2.464, 2.437, 12.044], [7.452, 0.317, 13.192], [5.753, 2.512, 10.254], [0.121, 3.906, 9.182], [8.699, 10.322, 8.056], [7.529, 8.273, 9.346], [5.675, 5.875, 10.777], [4.763, 2.335, 15.561], [0.425, 6.74, 9.876], [1.567, 1.758, 9.672], [2.088, 3.343, 7.546], [1.423, 4.878, 11.484], [8.331, 9.705, 9.498], [4.624, 3.115, 9.257], [8.409, 2.586, 10.066], [7.138, 1.625, 12.263], [5.295, 6.881, 6.577], [5.728, 9.241, 19.262], [7.769, 0.561, 24.766], [7.441, 9.311, 22.953], [4.749, 5.82, 20.582], [6.481, 1.812, 16.082], [0.863, 7.56, 21.106], [10.21, 0.566, 24.715], [4.912, 9.318, 22.757], [0.497, 0.524, 20.897], [2.176, 4.161, 19.213], [1.079, 4.061, 23.242], [2.518, 4.06, 24.768], [4.96, 7.566, 24.715], [8.915, 5.811, 24.342], [4.954, 8.704, 15.011], [7.769, 4.061, 24.77], [2.192, 2.311, 22.954], [7.044, 0.537, 19.136], [7.153, 7.778, 19.513], [3.074, 8.116, 17.42], [7.29, 3.984, 19.324], [6.007, 0.643, 21.036], [2.519, 0.56, 24.768], [5.957, 2.467, 19.059], [6.044, 7.5, 21.2], [8.078, 7.981, 17.701], [7.441, 2.313, 22.955], [3.664, 5.811, 24.343], [3.664, 9.31, 24.342], [6.329, 4.063, 23.243], [8.404, 2.062, 19.555], [10.155, 5.826, 20.654], [10.077, 9.132, 20.599], [2.191, 9.311, 22.953], [6.127, 4.053, 21.078], [3.439, 5.787, 18.969], [3.298, 2.163, 18.905], [0.863, 4.101, 21.112], [0.89, 2.407, 19.287], [1.732, 0.431, 17.897], [8.233, 9.64, 20.086], [8.824, 0.057, 17.662], [4.686, 2.353, 20.626], [1.078, 0.561, 23.242], [8.915, 2.312, 24.343], [10.21, 4.067, 24.712], [10.164, 2.318, 22.758], [8.849, 4.272, 20.61], [7.77, 7.561, 24.767], [1.079, 7.562, 23.24], [8.914, 9.311, 24.342], [2.519, 7.56, 24.766], [10.163, 9.32, 22.756], [10.163, 5.82, 22.756], [4.372, 9.441, 20.73], [0.91, 5.819, 19.093], [8.832, 7.299, 20.55], [2.218, 7.522, 19.112], [2.191, 5.81, 22.953], [10.003, 2.477, 20.661], [6.329, 7.561, 23.242], [3.579, 7.537, 20.692], [6.328, 0.561, 23.241], [3.418, 0.788, 20.935], [7.442, 5.81, 22.956], [10.21, 7.566, 24.713], [3.576, 4.059, 20.757], [3.664, 2.31, 24.344], [4.914, 2.317, 22.759], [4.959, 4.065, 24.715], [4.96, 0.563, 24.714], [4.913, 5.82, 22.758], [1.58, 2.813, 14.986], [6.33, 5.853, 19.197], [10.014, 3.48, 16.468], [2.066, 0.882, 19.41], [2.754, 10.216, 15.569], [3.334, 8.68, 15.779], [2.484, 7.651, 14.808], [9.946, 6.119, 12.632], [2.028, 3.908, 17.204], [0.413, 7.398, 14.357], [9.416, 9.019, 17.412], [8.696, 4.526, 16.581], [7.012, 4.662, 12.754], [2.504, 9.517, 19.746], [8.667, 4.917, 13.303], [6.176, 0.462, 17.375], [5.508, 5.534, 12.3], [0.712, 5.458, 15.32], [10.018, 8.708, 15.884], [7.344, 3.508, 16.983], [8.432, 5.418, 15.024], [8.765, 5.262, 18.071], [2.88, 1.808, 16.332], [9.317, 3.498, 13.348], [0.175, 8.613, 18.708], [8.877, 10.172, 12.828]]}, "structure_after_r2SCAN": {"cell_angstrom": [10.5, 10.5, 30.0], "elements": "O Si O Si O O O Si Si Si Si O O O O O O O Si O O O O O O O O Si Si O O O Si Si Si Si O O O O O Si O Si Si O O Si O O O Si Si Si O O Si O O O O O O O O O O Si Si O O Si O O O Hf Hf O O O O Hf Hf O O Hf O O O Hf Hf O Hf O O O O O O Hf Hf Hf O Hf Hf O O O O O O O O O Hf Hf Hf O O O O Hf Hf O O O Hf O O Hf O Hf Hf O Hf O O O O Hf O O O O O O O V O V O O O Dy V V O O V O V O O O O O Dy O O O", "tags": "00011100100010000111001100100010110000110000111000011111110011111011111012211122112222122111112111222211121111111112222122222211112121212212222211111111111111111111111111", "positions_angstrom": [[5.39, 8.342, 5.863], [2.246, 3.444, 5.947], [2.34, 6.485, 7.931], [3.562, 9.007, 10.915], [9.176, 5.044, 10.764], [7.376, 0.566, 14.697], [1.194, 2.421, 5.23], [0.856, 8.887, 6.446], [8.928, 4.01, 9.508], [4.861, 2.137, 6.562], [2.404, 6.354, 6.302], [0.125, 1.775, 7.555], [9.64, 9.482, 10.367], [1.341, 10.381, 6.008], [5.27, 7.155, 8.179], [6.27, 3.005, 6.574], [5.158, 4.375, 8.422], [3.414, 3.704, 10.102], [1.901, 1.202, 11.153], [5.504, 6.95, 13.421], [3.773, 2.955, 5.655], [7.704, 4.504, 8.458], [6.292, 9.478, 12.868], [3.939, 4.634, 12.51], [3.962, 6.274, 5.934], [1.108, 8.76, 8.043], [2.57, 8.054, 10.076], [6.443, 4.4, 7.427], [5.823, 9.786, 6.477], [7.312, 9.922, 5.888], [7.289, 0.26, 10.134], [1.628, 7.661, 5.707], [1.383, 4.742, 15.976], [7.144, 1.755, 10.704], [0.986, 2.712, 8.535], [5.941, 8.342, 9.035], [6.418, 5.698, 6.434], [5.719, 9.681, 8.106], [3.014, 0.041, 10.914], [0.576, 8.696, 12.508], [4.353, 1.982, 8.113], [0.433, 1.247, 6.051], [5.031, 0.62, 6.004], [8.786, 10.09, 6.441], [10.186, 9.82, 11.866], [5.047, 8.747, 10.316], [3.758, 8.624, 12.478], [1.553, 7.498, 8.945], [9.752, 8.802, 6.178], [9.444, 0.815, 5.589], [1.853, 4.984, 5.612], [2.791, 3.936, 11.588], [0.149, 5.775, 11.102], [5.081, 8.538, 13.414], [0.518, 0.707, 11.804], [2.432, 2.433, 12.082], [7.41, 0.129, 13.17], [5.767, 2.493, 10.282], [0.121, 3.906, 9.182], [8.699, 10.322, 8.056], [7.524, 8.272, 9.361], [5.596, 6.008, 10.893], [5.338, 2.969, 14.947], [0.406, 6.743, 9.826], [1.57, 1.782, 9.685], [2.088, 3.343, 7.546], [1.467, 4.889, 11.448], [8.324, 9.705, 9.485], [4.646, 3.103, 9.267], [8.411, 2.616, 10.137], [7.188, 1.512, 12.304], [5.295, 6.881, 6.577], [5.92, 10.381, 19.128], [7.949, 1.709, 24.679], [7.621, 10.459, 22.866], [4.961, 6.967, 20.505], [6.907, 2.228, 15.68], [1.059, 8.726, 20.981], [10.39, 1.714, 24.628], [5.092, 10.466, 22.669], [0.665, 1.65, 20.833], [2.442, 5.273, 19.137], [1.258, 5.209, 23.154], [2.698, 5.208, 24.681], [5.139, 8.714, 24.628], [9.094, 6.959, 24.254], [4.704, 8.965, 14.941], [7.949, 5.209, 24.683], [2.371, 3.459, 22.866], [7.181, 1.694, 18.927], [7.341, 8.921, 19.434], [3.187, 9.191, 17.375], [7.549, 5.135, 19.281], [6.208, 1.783, 20.906], [2.699, 1.708, 24.68], [6.228, 3.666, 18.94], [6.238, 8.679, 21.116], [8.246, 8.951, 17.614], [7.621, 3.461, 22.867], [3.843, 6.959, 24.255], [3.844, 10.458, 24.254], [6.508, 5.211, 23.156], [8.62, 3.157, 19.49], [10.398, 6.966, 20.583], [10.237, 10.293, 20.463], [2.371, 10.459, 22.866], [6.352, 5.197, 21.023], [3.638, 6.941, 18.922], [3.6, 3.355, 18.882], [1.096, 5.231, 21.014], [1.155, 3.496, 19.191], [2.213, 1.629, 17.747], [8.401, 10.779, 19.921], [8.638, 1.126, 17.396], [4.932, 3.509, 20.538], [1.258, 1.709, 23.155], [9.095, 3.46, 24.256], [10.39, 5.215, 24.625], [10.344, 3.466, 22.67], [9.106, 5.422, 20.498], [7.949, 8.709, 24.68], [1.259, 8.71, 23.152], [9.094, 10.459, 24.255], [2.698, 8.708, 24.678], [10.343, 10.468, 22.669], [10.342, 6.968, 22.669], [4.577, 10.582, 20.631], [1.089, 6.936, 18.977], [9.048, 8.421, 20.411], [2.395, 8.632, 19.088], [2.371, 6.958, 22.866], [10.237, 3.586, 20.55], [6.508, 8.709, 23.154], [3.782, 8.681, 20.635], [6.508, 1.709, 23.154], [3.63, 1.932, 20.833], [7.621, 6.958, 22.868], [10.39, 8.714, 24.625], [3.813, 5.21, 20.702], [3.844, 3.458, 24.256], [5.093, 3.465, 22.672], [5.139, 5.213, 24.627], [5.14, 1.711, 24.626], [5.092, 6.968, 22.671], [2.129, 3.796, 14.971], [6.551, 6.986, 19.147], [10.55, 3.97, 16.68], [2.351, 2.027, 19.307], [3.156, 11.152, 15.41], [3.232, 9.537, 15.678], [1.982, 8.734, 14.972], [10.082, 6.339, 12.552], [2.502, 4.984, 17.16], [0.05, 7.935, 14.395], [9.435, 10.107, 17.255], [9.217, 5.075, 16.22], [7.042, 4.723, 12.715], [2.697, 10.648, 19.663], [8.707, 5.212, 13.17], [6.026, 1.713, 17.28], [5.484, 5.524, 12.386], [0.43, 6.066, 15.61], [9.94, 9.734, 15.736], [7.973, 3.935, 16.101], [8.567, 6.072, 14.688], [8.73, 5.867, 17.677], [3.596, 2.737, 16.142], [9.42, 3.856, 13.616], [0.269, 9.876, 18.525], [8.858, 9.96, 12.822]]}, "notes_on_the_results": {"known_limit": "Where our DFT code holds a lanthanide's 4f shell in the core, it uses pslibrary's PAW files with an added f projector. That projector was set by agreement with VASP, so a repeat in VASP isn't wholly independent. "}, "run_times": ["melt and quench of 2 cells with the learned potential PET-MAD, 64 runs (170 atoms): 2,067 to 5,485 s each on 4 vCPUs (AMD EPYC, Intel Xeon).", "r²SCAN relaxation in our DFT code, 127 runs (170 atoms): 118 to 1,572 s each on 16 vCPUs (AMD EPYC, Intel Xeon).", "HSE06 single point in our DFT code, 4 runs (170 atoms): 917 to 1,765 s each on 16 vCPUs (AMD EPYC, Intel Xeon)."]}